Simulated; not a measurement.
{"formula": "ZrGe2", "space_group": "Cmcm", "property": "dilute substitutional solute", "of": {"solute": "Sc"}, "method": {"name": "r²SCAN supercell, relaxed in a fixed cell and corrected for its strain", "program": "dft", "known_error": "In pure non-magnetic metals, plain r²SCAN missed 22 measured heats of solution by 0.13 eV on average and up to 0.5, 32 changes of volume by 0.6 Å³ and up to 3.8, with transition metals' the worst, and 18 bindings with a vacancy by 0.07 eV and up to 0.2, and all three heats at saturation were 0.3 to 0.7 eV too high; no compound was checked."}, "notes": ["One atom of Sc took the place of one of Zr or Ge in a supercell of 54 atoms that repeats every 9.5 Å, and the atoms were relaxed in the fixed cell. Each of three unlike sites was calculated.", "An element's sites are numbered in the order in which the structure lists them."], "values": {"replaces": "Zr", "heat_of_solution_from_its_element_eV": -1.97, "chemical_potential_of_the_replaced_atom_for_that_heat_from_its_element_eV": -1.88, "heat_of_solution_at_saturation_eV": -0.18, "change_of_volume_Å3_per_solute_atom": -0.6}, "structure": {"cell": {"a": 3.815, "b": 15.235, "c": 3.77}, "sites": [["Zr", "4c", 0, 0.1062, 0.25], ["Ge", "4c", 0, 0.4425, 0.25], ["Ge", "4c", 0, 0.7496, 0.25]], "relaxed_in": "r²SCAN", "starting_structure": "a measured one from the Crystallography Open Database"}, "ground_state": {"method": "r²SCAN", "program": "dft", "energy_above_hull_meV_per_atom": 0, "magnetic_order": "none"}, "notes_on_the_results": {"notes": ["Its heat of solution on Zr is −1.97 eV, counted from hcp Sc (space group P6_3/mmc, ferromagnetic in r²SCAN, unlike the real metal; the moments lower that metal by about 40 meV per Sc atom), so dissolving it gives off heat. That is for the growth of the host that favours the solute most, with a chemical potential, counted from the element at 0 K, of −1.88 eV for Zr, in equilibrium with elemental Ge. The heat would be 0.19 eV on Ge1 and 0.59 eV on Ge2, in the growth that favours each. So those differences needn't be site preferences. The Sc prefers the site of Zr to that of Ge1 by 2.29 eV where the host is grown poorest in Zr, and the site of Zr to that of Ge1 by 1.90 eV where it is poorest in Ge. At saturation the heat on Zr is −0.18 eV, with chemical potentials, counted from the elements at 0 K, of −1.79 eV for Sc and −1.87 eV for Zr, in equilibrium with solid ScZrGe₄ (structure by analogy). That heat depends on how stable solid ScZrGe₄ really is, for which only a predicted structure was used. With little or no cost even then, it may dissolve far beyond the dilute limit, or form a compound that isn't listed.", "With the Sc on Zr, relaxing moves the nearest atoms: 10 Ge by 0.01 Å inwards. The Sc ends 0.02 Å off the site, and as nearest neighbours has 10 Ge at 2.77 to 3.11 Å. By the cell's stress and the host's bulk modulus, each atom of Sc would shrink the crystal by 0.6 Å³, or 3% of a mean atom's volume. The Sc has next to no moment.", "On Ge1 the Sc would change the volume by +6.8 Å³, ends 0.84 Å off the site, and has 6 Ge at 2.83 to 2.86 Å and 4 Zr at 2.89 Å. On Ge2 it would change the volume by +6.7 Å³, and has 4 Ge at 2.71 Å and 4 Zr at 3.02 Å.", "No site between the atoms was calculated. Each cell was relaxed again after the Sc had been pushed 0.3 Å off its place, so that no symmetry could hold it. That gained no more than 0.02 eV. A lower form may still have been missed. Zero-point motion and the entropy of vibrations are left out."]}, "run_times": {"this_property": ["Choice of a supercell: 3 s on 16 vCPUs (Intel Xeon).", "r²SCAN single point (6 atoms, 1,296 k-points): 17 s on 4 vCPUs (Intel Xeon 6975P-C).", "r²SCAN single point, 2 runs (6 atoms, 1,296 k-points): 18 to 20 s each on 4 vCPUs (AMD EPYC).", "r²SCAN single point, 6 runs (54 atoms): from 40 s (16 k-points, spin-polarised) to 2.1 min (144 k-points) on 16 vCPUs (AMD EPYC), summing to 7.9 min.", "r²SCAN relaxation in a fixed cell, 9 runs (54 atoms, 16 k-points): from 23 s (4 steps) to 76 s (7 steps) on 16 vCPUs (AMD EPYC), summing to 6.7 min.", "Together these used 4.0 vCPU-hours.", "Its runs, timed or not, include those on the perfect crystal, but not any shared ones behind its elements' energies and its competing phases."]}}